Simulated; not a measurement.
{"formula": "HfPdAu", "space_group": "Cmmm", "property": "plasma frequency and Fermi velocity", "method": {"name": "r²SCAN", "program": "The DFT code and BoltzTraP2 26.3.1", "known_error": "In our tests on 28 metals, its plasma frequencies missed the measured ones by 13% in the median and were mostly too high, most of all in the magnets Fe and FeSn, at 1.7 and 2.6 times the measured."}, "notes": ["BoltzTraP2 interpolated the bands from 343 irreducible k-points. The sums over the Fermi surface are at 300 K, without spin–orbit coupling. The plasma frequency is Drude's, unscreened. All electrons are taken to have one mean free path λ, which isn't calculated. Correlations that make electrons heavier are left out."], "structure": {"cell": {"a": 4.926, "b": 8.676, "c": 4.93}, "sites": [["Hf", "2a", 0, 0, 0], ["Hf", "2c", 0.5, 0, 0.5], ["Pd", "4i", 0, 0.3394, 0], ["Au", "4j", 0, 0.1669, 0.5]], "relaxed_in": "r²SCAN", "starting_structure": "a calculated one from the Alexandria database"}, "values": {"plasma_frequency_eV": 4.05, "rms_fermi_velocity_1e5_m_per_s": 6.79, "resistivity_times_mean_free_path_1e-16_ohm_m2": 21.2, "lowest_plasma_frequency_eV": 3.56, "highest_plasma_frequency_eV": 4.51, "resistivity_times_mean_free_path_along_best_axis_1e-16_ohm_m2": 17.7, "resistivity_times_mean_free_path_along_worst_axis_1e-16_ohm_m2": 25.3}, "ground_state": {"method": "r²SCAN", "program": "dft", "energy_above_hull_meV_per_atom": 29, "magnetic_order": "none"}, "notes_on_the_results": {"notes": ["The plasma frequency is 4.51 eV along a, 4.02 along c and 3.56 along b, with a root mean square of 4.05. On their own k-mesh, these sums have 0.24 states per eV and atom at the Fermi level.", "The resistivity times λ is 17.7 × 10⁻¹⁶ Ω m² along a, 22.0 along c and 25.3 along b, with a harmonic mean of 21.2.", "The remaining notes are on the crystal's structure and ground state.", "The crystal lies 29 meV per atom above another structure of this formula, one from OQMD in space group I4mm."]}, "run_times": {"this_property": ["r²SCAN single point with band energies (6 atoms, 448 k-points, bands at 120 k-points): 22 s on 4 vCPUs (Intel Xeon).", "r²SCAN single point with band energies, 2 runs (6 atoms, 448 k-points): 14 s (bands at 343 k-points) and 18 s (bands at 320 k-points) on 16 vCPUs (Intel Xeon).", "BoltzTraP2, band interpolation and Boltzmann transport, 2 runs (6 atoms, 3 bands): 8 s (120 irreducible k-points) and 9 s (343 irreducible k-points) on 4 vCPUs (AMD EPYC).", "Together these used 11 vCPU-minutes."]}}